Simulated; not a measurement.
{"formula": "LaSb3O9", "space_group": "Cmcm", "property": "phonon spectrum", "method": {"name": "harmonic phonons by finite displacements in r²SCAN", "program": "The DFT code for the forces and phonopy 4.13 for the interpolation, with our own scripts for the force constants and sums", "known_error": "In our tests of r²SCAN on insulators without moments, the highest optical frequency at Γ, without any longitudinal shift, was typically 1.3% from the measured one (91 crystals) and the entropy at 298 K 1.2% (62), with nine in ten within about 6 and 4%, but one soft polar mode was 30% too low."}, "notes": ["The force constants are from frozen waves at 6 distinct wavevectors, on a superlattice that is at least 11 Å across.", "The LO–TO splitting is from Born charges and ε∞ found by perturbation theory with r²SCAN.", "The sums over the modes are given whether or not the crystal survives to each temperature, and leave out anharmonicity and thermal expansion.", "An instability between the calculated wavevectors could be missed, as could a weak one to a uniform strain.", "The Debye temperature is that of a Debye spectrum with the same mean frequency, and can lie far from the usual one, which rests on the sound waves.", "The dispersion's lines are in the reciprocal axes of the conventional cell, and run from Γ up to the wave that doubles the primitive cell. A point with * is interpolated, which is least sure for the lowest branches, and can make a real mode imaginary. At ζ = 0 the longitudinal modes have their shift for that direction.", "Wavevectors q are in the reciprocal axes of the conventional cell. After ≡ comes the shortest equivalent one.", "The values leave out spin–orbit coupling.", "The remaining notes are on the crystal's structure and ground state.", "The gap in r²SCAN is typically 20 to 30% too narrow, by our tests."], "values": {"has_imaginary_modes": false, "highest_frequency_cm-1": 864, "optical_frequencies_at_gamma_cm-1": [56, 58, 61, 84, 96, 104, 108, 110, 145, 155, 156, 156, 163, 180, 182, 185, 191, 201, 204, 236, 239, 240, 241, 247, 249, 257, 258, 261, 269, 279, 296, 301, 304, 306, 306, 338, 339, 357, 367, 373, 396, 400, 427, 428, 429, 434, 443, 448, 488, 490, 495, 497, 498, 532, 560, 570, 572, 603, 610, 612, 624, 629, 635, 645, 669, 672, 697, 706, 711, 727, 775, 787, 790, 847, 864], "frequencies_at_zone_boundary_cm-1": {"q = (0, 0, 1/2)": [27, 27, 51, 51, 66, 66, 92, 92, 104, 104, 113, 113, 148, 148, 184, 184, 184, 184, 188, 188, 214, 214, 227, 227, 239, 239, 251, 251, 253, 253, 269, 269, 296, 296, 301, 301, 307, 307, 347, 347, 348, 348, 390, 390, 410, 410, 429, 429, 442, 442, 489, 489, 492, 492, 497, 497, 558, 558, 570, 570, 606, 606, 627, 627, 639, 639, 664, 664, 695, 695, 709, 709, 778, 778, 788, 788, 862, 862], "q = (1, 0, 0) ≡ (0, 1, 0)": [47, 48, 89, 98, 100, 106, 110, 120, 122, 135, 153, 158, 166, 170, 174, 180, 184, 193, 197, 211, 212, 214, 224, 230, 237, 241, 242, 243, 245, 251, 255, 267, 292, 298, 306, 309, 334, 338, 347, 351, 357, 377, 380, 387, 423, 424, 430, 431, 453, 454, 460, 476, 477, 479, 497, 544, 547, 548, 589, 605, 607, 614, 620, 624, 629, 649, 661, 688, 706, 713, 716, 721, 755, 763, 774, 785, 845, 851], "q = (1, 0, 1/2) ≡ (0, 1, 1/2)": [49, 49, 100, 100, 102, 102, 106, 106, 134, 134, 160, 160, 163, 163, 168, 168, 197, 197, 207, 207, 209, 209, 227, 227, 239, 239, 244, 244, 249, 249, 253, 253, 300, 300, 316, 316, 326, 326, 347, 347, 370, 370, 383, 383, 427, 427, 427, 427, 454, 454, 464, 464, 477, 477, 516, 516, 562, 562, 585, 585, 610, 610, 627, 627, 635, 635, 675, 675, 710, 710, 720, 720, 759, 759, 780, 780, 849, 849], "q = (1/2, 1/2, 0)": [72, 77, 80, 81, 96, 103, 113, 118, 123, 132, 136, 146, 146, 160, 166, 168, 194, 195, 197, 197, 205, 212, 225, 228, 240, 246, 246, 253, 270, 272, 279, 279, 285, 287, 291, 299, 309, 316, 354, 357, 358, 364, 380, 385, 404, 406, 417, 430, 453, 455, 460, 481, 487, 491, 495, 533, 536, 552, 564, 576, 582, 594, 605, 625, 641, 669, 673, 686, 697, 704, 721, 736, 736, 776, 785, 800, 842, 856], "q = (1/2, 1/2, 1/2)": [77, 77, 80, 80, 99, 99, 116, 116, 133, 133, 139, 139, 146, 146, 175, 175, 189, 189, 196, 196, 214, 214, 228, 228, 234, 234, 249, 249, 274, 274, 282, 282, 288, 288, 291, 291, 323, 323, 342, 342, 367, 367, 380, 380, 404, 404, 423, 423, 453, 453, 471, 471, 491, 491, 508, 508, 556, 556, 567, 567, 592, 592, 602, 602, 659, 659, 686, 686, 706, 706, 713, 713, 762, 762, 793, 793, 850, 850]}, "dispersion_cm-1": {"(ζ, 0, 0)": {"ζ = 0": [0, 0, 0, 56, 61, 75, 84, 96, 104, 108, 110, 145, 155, 156, 156, 163, 180, 182, 185, 194, 201, 205, 236, 239, 240, 247, 249, 257, 258, 261, 269, 279, 296, 298, 301, 304, 306, 316, 338, 339, 357, 373, 396, 400, 410, 427, 428, 429, 434, 443, 448, 490, 495, 497, 498, 500, 532, 560, 570, 572, 603, 610, 612, 624, 635, 645, 669, 672, 697, 706, 711, 727, 755, 775, 787, 790, 847, 864], "ζ = 1/2*": [62, 67, 80, 81, 86, 106, 109, 126, 131, 143, 150, 154, 157, 157, 164, 170, 171, 184, 191, 196, 197, 219, 229, 231, 234, 244, 254, 258, 262, 264, 275, 277, 285, 291, 304, 310, 318, 334, 346, 346, 358, 361, 381, 390, 403, 405, 411, 438, 438, 460, 469, 481, 486, 488, 494, 525, 533, 548, 564, 577, 577, 590, 615, 628, 635, 670, 680, 694, 707, 713, 716, 723, 750, 758, 783, 795, 844, 856], "ζ = 1": [47, 48, 89, 98, 100, 106, 110, 120, 122, 135, 153, 158, 166, 170, 174, 180, 184, 193, 197, 211, 212, 214, 224, 230, 237, 241, 242, 243, 245, 251, 255, 267, 292, 298, 306, 309, 334, 338, 347, 351, 357, 377, 380, 387, 423, 424, 430, 431, 453, 454, 460, 476, 477, 479, 497, 544, 547, 548, 589, 605, 607, 614, 620, 624, 629, 649, 661, 688, 706, 713, 716, 721, 755, 763, 774, 785, 845, 851]}, "(0, ζ, 0)": {"ζ = 0": [0, 0, 0, 56, 58, 61, 84, 96, 104, 110, 120, 145, 155, 156, 158, 163, 180, 182, 185, 191, 201, 205, 236, 240, 241, 244, 247, 257, 257, 258, 261, 269, 279, 296, 301, 306, 306, 314, 338, 357, 367, 373, 374, 396, 400, 427, 428, 429, 434, 448, 468, 488, 490, 495, 498, 532, 544, 560, 570, 572, 603, 610, 612, 624, 629, 635, 645, 669, 685, 706, 711, 727, 758, 775, 790, 808, 847, 864], "ζ = 1/2*": [41, 57, 64, 74, 91, 91, 108, 120, 120, 131, 132, 142, 149, 155, 164, 170, 176, 194, 195, 202, 204, 213, 234, 234, 238, 240, 240, 247, 252, 257, 267, 272, 281, 284, 290, 313, 318, 336, 336, 357, 362, 374, 378, 392, 411, 425, 429, 435, 441, 446, 467, 484, 484, 488, 499, 534, 551, 562, 581, 586, 605, 612, 615, 624, 629, 640, 659, 667, 683, 698, 719, 735, 754, 777, 781, 797, 845, 858], "ζ = 1": [47, 48, 89, 98, 100, 106, 110, 120, 122, 135, 153, 158, 166, 170, 174, 180, 184, 193, 197, 211, 212, 214, 224, 230, 237, 241, 242, 243, 245, 251, 255, 267, 292, 298, 306, 309, 334, 338, 347, 351, 357, 377, 380, 387, 423, 424, 430, 431, 453, 454, 460, 476, 477, 479, 497, 544, 547, 548, 589, 605, 607, 614, 620, 624, 629, 649, 661, 688, 706, 713, 716, 721, 755, 763, 774, 785, 845, 851]}, "(0, 0, ζ)": {"ζ = 0": [0, 0, 0, 56, 58, 61, 84, 96, 104, 108, 110, 145, 156, 156, 163, 176, 180, 182, 191, 201, 204, 205, 236, 239, 240, 241, 247, 249, 258, 259, 261, 269, 279, 301, 304, 306, 306, 306, 338, 339, 357, 367, 373, 396, 400, 428, 428, 429, 434, 443, 487, 488, 490, 495, 497, 498, 554, 560, 570, 572, 603, 610, 624, 629, 635, 645, 655, 672, 693, 697, 706, 711, 775, 780, 787, 790, 859, 864], "ζ = 1/4*": [13, 26, 43, 49, 61, 67, 72, 98, 106, 108, 109, 134, 150, 150, 174, 181, 183, 184, 189, 193, 204, 215, 229, 235, 239, 240, 248, 249, 256, 257, 265, 269, 286, 300, 304, 304, 306, 307, 340, 341, 355, 357, 382, 395, 403, 420, 428, 429, 439, 443, 488, 488, 490, 495, 496, 498, 556, 560, 570, 571, 604, 608, 625, 628, 636, 643, 658, 670, 693, 696, 707, 710, 776, 779, 787, 789, 860, 863], "ζ = 1/2": [27, 27, 51, 51, 66, 66, 92, 92, 104, 104, 113, 113, 148, 148, 184, 184, 184, 184, 188, 188, 214, 214, 227, 227, 239, 239, 251, 251, 253, 253, 269, 269, 296, 296, 301, 301, 307, 307, 347, 347, 348, 348, 390, 390, 410, 410, 429, 429, 442, 442, 489, 489, 492, 492, 497, 497, 558, 558, 570, 570, 606, 606, 627, 627, 639, 639, 664, 664, 695, 695, 709, 709, 778, 778, 788, 788, 862, 862]}}, "density_of_states": {"bin_width_cm-1": 50, "percent_of_modes": [1, 7, 9, 9, 10, 10, 6, 6, 6, 8, 3, 6, 5, 5, 5, 5, 1, 1]}, "mean_frequency_cm-1": 385, "mean_frequency_by_element_cm-1": {"La": 117, "Sb": 245, "O": 462}, "debye_temperature_of_the_mean_frequency_K": 739, "widest_gap_cm-1": 35, "branch_groups": [{"branches": 76, "range_cm-1": [0, 807], "kinetic_energy_percent": {"O": 69, "Sb": 24}}, {"branches": 2, "range_cm-1": [842, 864], "kinetic_energy_percent": {"O": 97}}], "zero_point_energy_meV_per_atom": 71.7, "vibrational_free_energy_meV_per_atom": {"50 K": 71, "100 K": 70, "200 K": 62, "298 K": 46, "600 K": -36, "1000 K": -200}, "vibrational_entropy_J_per_K_mol_atoms": {"50 K": 1.2, "100 K": 4.5, "200 K": 11.9, "298 K": 18.5, "600 K": 33.1, "1000 K": 45.1}, "isochoric_heat_capacity_J_per_K_mol_atoms": {"50 K": 2.7, "100 K": 7.3, "200 K": 14.3, "298 K": 18.4, "600 K": 22.8, "1000 K": 24.1}, "isochoric_specific_heat_at_298_K_J_per_g_K": 0.368, "mean_on_site_force_constant_N_per_m": {"La": 149, "Sb": 587, "O": 241}, "rms_displacement_along_one_axis_at_298_K_Å": {"La": 0.084, "Sb": 0.055, "O": 0.082}, "rms_displacement_along_one_axis_at_0_K_Å": {"La": 0.036, "Sb": 0.028, "O": 0.055}, "rms_displacement_by_axis_at_298_K_Å": {"La": {"a": 0.108, "b": 0.073, "c": 0.063}, "Sb": {"a": 0.056, "b": 0.054, "c": 0.055}, "O": {"a": 0.091, "b": 0.077, "c": 0.078}}}, "measured": ["Measured: highest zone-centre phonon 860 cm⁻¹ (powder, FTIR absorption)."], "structure": {"cell": {"a": 6.556, "b": 8.894, "c": 11.816}, "sites": [["La", "4c", 0, 0.2552, 0.25], ["Sb", "4a", 0, 0, 0], ["Sb", "8f", 0, 0.3783, 0.5917], ["O", "4c", 0, 0.5607, 0.25], ["O", "8f", 0, 0.1638, 0.6151], ["O", "8f", 0, 0.3961, 0.074], ["O", "16h", 0.196, 0.112, 0.0984]], "relaxed_in": "r²SCAN", "starting_structure": "a measured one from the Crystallography Open Database"}, "ground_state": {"method": "r²SCAN", "program": "dft", "energy_above_hull_meV_per_atom": 0, "magnetic_order": "none"}, "notes_on_the_results": {"notes": ["The optical frequencies at Γ are without the shift of the longitudinal modes, which takes none above the highest.", "The zone's boundary is listed only where a wave doubles the cell. The softest mode there has 48% of its kinetic energy on Sb, 26% on La and 26% on O, and moves the atoms mostly along a.", "The remaining notes are on the crystal's structure and ground state.", "The crystal's relaxation began in space group P2_1/m with 26 atoms in the primitive cell, and ended within 0.03 Å of the higher symmetry of space group Cmcm."]}, "run_times": {"this_property": ["r²SCAN single point, 106 runs: from 16 s (26 atoms, 128 k-points) to 3.6 min (52 atoms, 64 k-points) on 16 vCPUs, summing to 1.8 h.", "r²SCAN DFPT permittivity and Born charges with their ground state (26 atoms, 48 k-points, further k-points of its own for the field's response): 70 s on 16 vCPUs (AMD EPYC).", "phonopy, phonon spectrum and thermal properties from given force constants (26 atoms): 6 s on 4 vCPUs (AMD EPYC).", "phonopy, phonon density of states from given force constants (26 atoms): 3 s on 4 vCPUs (AMD EPYC).", "phonopy, phonon dispersion from given force constants (26 atoms): 3 s on 4 vCPUs (AMD EPYC).", "Together these used 29 vCPU-hours."]}}